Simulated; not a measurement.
{"step": "SiF2N(CH3)2* → SiFN(CH3)2* + F*", "face": "Mo₃Si(110)", "about": "Part of a network of reactions for the thermal atomic layer deposition of Mo3Si on itself. The slab was cut from the crystal at rev-vdW-DF2's lattice (a = 4.891 Å), and is 6.7 Å thick, with its lowest 44% of atoms held and Si outermost. In rev-vdW-DF2 it had the lowest surface energy of 15 endings of 5 low-index faces that aren't polar, each in its smallest cell, at chemical potentials midway between those of the film's equilibria with its two neighbouring solids. In rev-vdW-DF2's tests of this slab with Cl, CO and an adatom, a finer k-mesh than the energies' moved an energy of adsorption by up to 0.008 eV (0.5%), a wider cell (where the site was the same) by 0.005 eV (0.3%), and more held layers by 0.05 eV (3.1%), where the percentages are of those energies' mean size.", "method": "Plane-wave PAW DFT in our DFT code. rev-vdW-DF2 made the structures and vibrations, from starts that learned potentials proposed, and r²SCAN+rVV10, optB88-vdW and RPBE are single points on those structures. optB88-vdW is close kin to rev-vdW-DF2, so their agreement shows little, and RPBE has no dispersion, so it binds large fragments too weakly. A star marks what is adsorbed. Each fragment is alone in its cell on a clean face, where a film that grows is crowded and rough. Energies are electronic, with no zero-point energy unless they say so. The slab is Mo48Si24, with its lowest 32 atoms held, in a cell of 1.35 nm² by 25 Å, with a dipole correction. Its k-mesh is 2×2 shifted for structures and 3×3 shifted for energies, which are extrapolated from a Gaussian smearing of 0.2 eV. Each energy had a search for lower electronic states. rev-vdW-DF2's also tested for a magnet, and the other methods have spin only where it found one. Wavenumbers are with the slab held still, so by the reduced mass the stretch of a bond to one of its atoms is too low, by up to about half where that atom is much the lighter. Reactants and products are each at their lowest found, and apart, from runs that aren't among those timed here. Atoms count as bonded within 1.22 times the sum of their covalent radii plus 0.1 Å, and hollows of different stacking aren't told apart.", "search": "The learned potential PET-MAD began 18 scans and 40 guesses with the bonds half made, and refined the lowest, which it also tried at 24 other places. Another learned potential climbed from 32 copies of the lowest tops. DFT tried 4 of the lowest paths, and a lower one may exist. Moves between sites and conformers are taken to be faster than the step. One calculator jumped between all these structures, which is the likely cause of any warning on its trajectory's energy.", "known_errors": ["Against 15 barriers of small molecules on Ru, Rh, Ir and NiAl, derived from measurements (three are those of functionals that match molecular beams, one of them RPBE), the mean absolute error was 0.41 eV (46% of the mean size) in rev-vdW-DF2, 0.50 (55%) in r²SCAN+rVV10, 0.35 (39%) in optB88-vdW and 0.16 (18%) in RPBE. On average rev-vdW-DF2 put the 7 from the gas 0.56 eV (77%) too low, the 5 splittings on the surface 0.29 eV (31%) too low and the 3 recombinations 0.28 eV (22%) too high. In rev-vdW-DF2, 29 differences between them of over 0.2 eV (0.87 on average) were 58% off, and 86% had the right sign. So rev-vdW-DF2 missed our pass mark (0.2 eV and 25%, with differences under 50% off and 85% right in sign). RPBE met it. Trends between faces are barely tested. No measured case had a halogen, a precursor or a large ligand, or was on Mo or a silicide.", "A random 162 steps were searched again on PET-MAD alone, about three times as hard and from another seed. In rev-vdW-DF2 its top was over 0.1 eV lower (about 14% of a typical barrier) in 24, and that much higher in 11. Only 10 of the lower ones were converged saddles that lead to the products, and those were at most 0.5 eV lower.", "As a test of the program alone, VASP made r²SCAN+rVV10 single points on the same structures for 1099 steps of smaller fragments without spin. Its barriers differed from our DFT code's by a mean 0.004 eV (0.6% of their mean size), and by at most 0.03."], "outcome": "The top is a saddle that was converged on DFT's forces, with a negative curvature along its mode. DFT relaxations from its two sides gave the structures before and after it. Those could stop at 0.05 eV/Å, so either may be a shelf and no true minimum.", "top_above_the_reactants_eV": {"rev-vdW-DF2": 0.74, "r²SCAN+rVV10": 0.84, "optB88-vdW": 0.8, "RPBE": 0.85, "range": "0.11 eV, 14% of their mean size (0.10 eV without RPBE)"}, "reaction_energy_eV": {"rev-vdW-DF2": 0.44, "r²SCAN+rVV10": 0.52, "optB88-vdW": 0.47, "RPBE": 0.41, "range": "0.11 eV, 24% of their mean size (0.08 eV without RPBE)", "signs": "agree"}, "rates": {"about": "By transition-state theory, at kT/h over the highest in free energy of the top and the two sides, with no tunnelling, diffusion or count of equivalent paths. Where two fragments meet, a constant is per site, and is to be multiplied by both coverages. The adsorbate's atoms vibrate harmonically on a rigid slab, with imaginary modes and those under 50 cm⁻¹ raised to that, which understates the entropy of what is loosely bound.", "°C": [200, 300, 400], "forward": {"rev-vdW-DF2_zero_point_change_to_the_top_eV": -0.04, "rev-vdW-DF2_prefactor_over_the_top_at_300_°C_per_s": "3.4e+12", "log10_rate_constant_per_s": {"rev-vdW-DF2": [5.0, 6.4, 7.3], "r²SCAN+rVV10": [3.9, 5.5, 6.5], "optB88-vdW": [4.4, 5.9, 6.9], "RPBE": [3.8, 5.4, 6.5], "range": [1.2, 1.0, 0.8], "range_without_RPBE": [1.1, 0.9, 0.8]}}, "backward": {"rev-vdW-DF2_zero_point_change_to_the_top_eV": -0.01, "rev-vdW-DF2_prefactor_over_the_top_at_300_°C_per_s": "2.6e+12", "log10_rate_constant_per_s": {"rev-vdW-DF2": [9.3, 9.8, 10.2], "r²SCAN+rVV10": [9.1, 9.7, 10.1], "optB88-vdW": [9.0, 9.6, 10.0], "RPBE": [7.7, 8.6, 9.1], "range": [1.6, 1.2, 1.1], "range_without_RPBE": [0.3, 0.2, 0.2]}}}, "in_rev-vdW-DF2": {"apart": {"SiF2N(CH3)2*": "N to 1 Si; Si to 1 Mo and 1 Si", "SiFN(CH3)2*": "N to 1 Mo; Si to 2 Mo and 1 Si", "F*": "F to 1 Si"}, "along_the_path": {"before": {"eV_against_the_top_on_the_structures_mesh": -0.47, "parting_Si10–F11_Å": 1.64, "bonded": "N to 1 Si; Si to 1 Mo"}, "top": {"eV_against_the_top_on_the_structures_mesh": 0.0, "parting_Si10–F11_Å": 2.45, "bonded": "N to 1 Si; Si to 1 Mo and 1 Si; F to 1 Si"}, "after": {"eV_against_the_top_on_the_structures_mesh": -0.06, "parting_Si10–F11_Å": 3.15, "bonded": "N to 1 Si; Si to 1 Mo and 1 Si; F to 1 Si"}}, "at_the_top": {"bonds_to_the_slab_Å": {"N5–Si(s)": [2.0], "Si10–Mo(s)": [2.4], "Si10–Si(s)": [2.88], "F11–Si(s)": [1.71]}, "own_bonds_Å": {"C1–N5": 1.5, "N5–C6": 1.49, "N5–Si10": 1.9, "Si10–F12": 1.62}, "bader_charge_e": -0.97, "bader_charges_e": {"C1": 0.25, "N5": -1.48, "C6": 0.27, "Si10": 1.52, "F11": -0.89, "F12": -0.85}, "work_function_eV": {"clean": 4.7, "with_it": 4.36}, "d_band_centre_of_the_bonded_atoms_when_clean_eV": -0.28, "largest_move_of_a_slab_atom_Å": 0.14, "wavenumbers_cm-1": "92i 74 86 109 153 176 189 212 223 229 256 287 316 390 485 506 538 798 851 984 1072 1084 1148 1197 1377 1404 1422 1430 1442 1449 2920 2936 2995 3013 3016 3030", "structure_Å": "C1 0.00 0.00 2.55; H2 0.27 0.41 3.53; H3 -0.70 -0.84 2.68; H4 -0.49 0.78 1.95; N5 1.22 -0.49 1.84; C6 1.88 -1.52 2.69; H7 2.74 -1.95 2.16; H8 2.24 -1.07 3.63; H9 1.15 -2.32 2.91; Si10 2.34 1.00 1.46; F11 4.40 -0.28 1.76; F12 2.50 1.46 3.01; Si(s) 0.71 -1.30 0.09; Mo(s) 3.07 2.04 -0.57; Si(s) 4.73 0.11 0.13"}}, "run_times": ["a search for a fragment's poses with the learned potential PET-MAD (84 atoms): 477 s on 16 vCPUs (AMD EPYC).", "a search for a step's saddles with the learned potential PET-MAD (84 atoms): 970 s on 16 vCPUs (AMD EPYC).", "rev-vdW-DF2 search for a saddle and its ends in our DFT code, with the learned potential PET-MAD choosing the steps, 2 runs (84 atoms): 474 to 585 s each on 16 vCPUs (AMD EPYC).", "rev-vdW-DF2 relaxation of a slab in our DFT code (72 atoms): 31 s on 16 vCPUs (AMD EPYC).", "rev-vdW-DF2 single point on a slab in our DFT code, with a search for lower electronic states, 3 runs (72 to 84 atoms): 15 to 620 s each on 16 vCPUs (AMD EPYC, Intel Xeon).", "r²SCAN+rVV10 single point on a slab in our DFT code, with a search for lower electronic states, 2 runs (72 to 84 atoms): 108 to 140 s each on 16 vCPUs (AMD EPYC).", "optB88-vdW single point on a slab in our DFT code, with a search for lower electronic states, 2 runs (72 to 84 atoms): 43 to 79 s each on 16 vCPUs (AMD EPYC).", "RPBE single point on a slab in our DFT code, with a search for lower electronic states, 2 runs (72 to 84 atoms): 35 to 52 s each on 16 vCPUs (AMD EPYC).", "searches for saddles and their ends with a learned potential, and not DFT (84 atoms): 6 s on one shared H100.", "rev-vdW-DF2 force constants of an adsorbate by finite differences in our DFT code, 2 runs (84 atoms): 658 to 1,643 s each on 16 vCPUs (AMD EPYC, Intel Xeon)."]}